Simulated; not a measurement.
{"material": "amorphous La₃₆Ge₉Te₅₅ oxide", "nominal_atomic_percent": {"Ge": 3.19, "La": 12.77, "O": 64.54, "Te": 19.5}, "how_its_cells_were_made": "The learned potential PET-MAD-S 1.6 cooled 6 melts of about 100 atoms (starting temperature 3300 to 3900 K) at 72 to 86 K/ps, with its pressure corrected to DFT's, to 45% of their starting temperature, and then to 300 K in a few ps. VASP, in r²SCAN+rVV10 without spin, then relaxed each glass's atoms and volume at 0 K. Springs kept the hot anions from pairing. So fast a quench leaves more disorder than a real glass has, and the composition may really crystallise or unmix.", "cells": 6, "density": {"method": "The volume that VASP's r²SCAN+rVV10 gave after the learned potential's quench.", "known_error": "It was 4% from the measured density (root mean square) in 45 oxide glasses and dense films.", "g_per_cm3": 5.53}, "thermal_conductivity": {"method": "Calculated by the harmonic theory of Allen and Feldman, in r²SCAN+rVV10 without spin, by our plane-wave PAW DFT code. That relaxed each cell's atoms again at its volume, to 0.003 eV/Å, and found its force constants by perturbation theory, at 500 eV and Γ. They were interpolated to 4×4×4 wavevectors, with the long-ranged forces of the Born charges. A mode's diffusivity sums its couplings to the others by the heat flux, and we gave that sum's delta function a Gaussian's standard deviation of 0.8 to 0.88 meV, which is four spacings of the lower half of the modes. The modes have Bose–Einstein statistics, and the structure is frozen at every temperature. Anharmonicity, the long free paths of sound waves, any electrons' heat and a film's interfaces are left out.", "known_error": "It usually reads low, and it failed its check on films. For about 55 bulk oxide glasses at room temperature, it gave a median 0.8 of the measured value, and 0.65 to 1.1 for eight in ten. About a quarter of those were measured as diffusivities, which we multiplied by our own heat capacities. For 19 oxide and nitride films the median was 0.8 too, but that range was 0.5 to 1.6, and it predicted the changes between one laboratory's films no better than assuming none. In–Zn and In–Ga–Zn oxides read 0.45 to 0.75, and no oxide of Hf or Zr could be checked. Other temperatures are nearly unchecked, and the cold values can be much lower still, as Si₃N₄'s was at 100 K.", "numerical_tests": "In tests on three to fourteen oxide cells each, other k-points, a higher cutoff or HSE06 moved the value at 300 K by under 2%. Twice the atoms moved Al₂O₃'s by 2%, and SiO₂'s by −1 ± 8%. VASP's force constants, with our own sum, agreed within 3% in two cells.", "at_300_k_w_per_m_k": 0.482, "its_standard_error_over_the_cells": 0.01, "by_cell_at_300_k_w_per_m_k": {"1": 0.442, "2": 0.51, "3": 0.51, "4": 0.493, "5": 0.49, "6": 0.449}, "thermal_diffusivity_at_300_k_mm2_per_s": 0.243, "by_temperature_w_per_m_k": {"100 K": 0.305, "150 K": 0.378, "200 K": 0.426, "250 K": 0.459, "300 K": 0.482, "400 K": 0.512, "500 K": 0.529, "600 K": 0.539}}, "minimum_thermal_conductivity": {"method": "Cahill and Pohl's formula, for comparison, with the speeds of sound from Voigt's averages of VASP's r²SCAN+rVV10 elastic constants. For those a learned potential proposed how the ions follow a strain.", "known_error": "For about 75 oxides and nitrides, the value at 300 K was a median 1.0 times the measured one, and 0.7 to 1.6 for eight in ten. Such cells' Young's moduli average about a fifth under the measured ones, so the speeds are probably a tenth low.", "longitudinal_and_transverse_speeds_km_per_s": [3.37, 1.81], "at_300_k_w_per_m_k": 0.57, "at_high_temperature_w_per_m_k": 0.6}, "thermodynamics": {"method": "Our harmonic sums over the same r²SCAN+rVV10 modes of our DFT code, at constant volume.", "known_error": "They weren't checked against measurements. They leave out anharmonicity, expansion, the glass transition and the configurational entropy.", "heat_capacity_j_per_g_k": {"100 K": 0.187, "150 K": 0.253, "200 K": 0.299, "250 K": 0.334, "300 K": 0.359, "400 K": 0.391, "500 K": 0.41, "600 K": 0.421}, "vibrational_entropy_at_300_k_j_per_k_and_mole_of_atoms": 25.1, "zero_point_energy_mev_per_atom": 59.4}, "vibrations": {"method": "Our sums over the same harmonic r²SCAN+rVV10 modes and Allen–Feldman diffusivities of our DFT code, with the cells pooled. A participation ratio is 1 where all atoms share a mode's energy equally.", "known_error": "They weren't checked against measurements. In four cells of various glasses, VASP's wavenumbers agreed within about 5 cm⁻¹ (root mean square). So small a cell describes the lowest band poorly, and overstates a localised mode's participation ratio.", "columns": ["per cent of the modes", "their mean diffusivity in mm²/s", "per cent of the conductivity at 300 K", "their mean participation ratio at Γ", "per cent of the infrared intensity at Γ, by the Born charges of every cell"], "by_wavenumber_per_cm": {"0 to 50": [4.7, 0.524, 12.8, 0.27, 0.4], "50 to 100": [12.4, 0.349, 22.1, 0.31, 1.8], "100 to 150": [12.6, 0.271, 17.2, 0.36, 3.9], "150 to 200": [11.0, 0.227, 12.2, 0.39, 6.3], "200 to 250": [8.7, 0.187, 7.7, 0.36, 5.4], "250 to 300": [7.5, 0.175, 5.9, 0.29, 9.2], "300 to 350": [7.0, 0.184, 5.4, 0.27, 10.1], "350 to 400": [6.4, 0.198, 5.0, 0.25, 8.9], "400 to 450": [4.3, 0.198, 3.2, 0.2, 5.0], "450 to 500": [3.0, 0.123, 1.2, 0.12, 3.3], "500 to 550": [1.6, 0.071, 0.4, 0.06, 3.5], "550 to 600": [1.9, 0.097, 0.5, 0.06, 5.9], "600 to 650": [3.6, 0.151, 1.4, 0.12, 11.6], "650 to 700": [4.8, 0.186, 2.0, 0.16, 11.3], "700 to 750": [4.7, 0.181, 1.8, 0.17, 7.6], "750 to 800": [4.4, 0.134, 1.1, 0.12, 4.5], "800 to 850": [1.1, 0.058, 0.1, 0.06, 0.9], "850 to 900": [0.3, 0.022, 0.0, 0.03, 0.4]}}, "dielectric_response": {"method": "Perturbation theory in r²SCAN+rVV10 by our DFT code, on a shifted 2×2×2 mesh, with the ions' part from the harmonic modes at Γ. One soft mode can dominate that part in a cell, so these are medians over every cell.", "known_error": "These weren't themselves checked against measurements. In 356 oxide cells both constants were a median 2% above those of a method in VASP, whose static constant erred by about 25% against measured oxides. That one was 1.6 to 1.8 times too high for five of nine films with much La or Zr, and only 0.4 to 0.6 of the four highest measured constants, those of Nb₂O₅, SrTa₂O₆, LaLuO₃ and a bismuth borate.", "electronic_dielectric_constant": 4.01, "static_dielectric_constant": 16.6, "mean_born_charges_e": {"Ge": 3.46, "La": 4.3, "O": -2.12, "Te": 3.65}}, "run_times": ["r²SCAN+rVV10 relaxation, perturbation theory with a field and Allen–Feldman sums in our DFT code, 6 runs (96 to 104 atoms): 641 to 919 s each on 16 vCPUs (AMD EPYC)."]}